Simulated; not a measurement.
{"series": "Ions by the loss of acac from M(acac), in the gas", "what_changes": "the central atom, M", "about": "These values are gathered from the members' own records, and the series may have further members that aren't given here. A pair of members is compared in the methods that have both. The methods disagree on it if two put it in opposite orders, each by more than any stated margin, and it's otherwise too close to tell if one is within that margin. Signs are counted likewise. A percentage is null where the mean size is within the margin. Agreement between methods doesn't show that they're right.", "quantities": [{"quantity": "the threshold at 0 K of dissociative attachment, with the electron on what is lost, in eV", "methods_and_checks": ["A threshold is the least energy that an electron has to bring for the parts at rest, with no barrier or resonance calculated, and a negative one means that the step gives out energy. Single points in PySCF, in a triple-zeta basis with diffuse functions (quadruple zeta for CCSD(T)), on ωB97X-D3(BJ) structures, with a shared spin–orbit shift and, unless the value is vertical, zero-point energy. A member may never have been made. Each ion has the lowest form that any start reached. Other isomers weren't searched for, and may lie lower. Thresholds of attachment aren't checked against measurements."], "members": [{"member": "e⁻ + Cr(acac) → Cr + acac⁻", "ωB97M-V": 0.77, "PBE0-D3(BJ)": 0.62, "r²SCAN-D4": 0.65, "B2GP-PLYP-D3(BJ)": 0.81, "CCSD(T)": 0.89}, {"member": "e⁻ + Mo(acac) → Mo + acac⁻", "note": "The methods disagree on the spin of Mo(acac): the quartet is lower in PBE0-D3(BJ) and r²SCAN-D4, by up to 0.12 eV. The relaxed Mo(acac) is taken as the sextet in every method.", "ωB97M-V": 0.42, "PBE0-D3(BJ)": 0.33, "r²SCAN-D4": 0.35, "B2GP-PLYP-D3(BJ)": 0.49, "CCSD(T)": 0.39}, {"member": "e⁻ + Fe(acac) → Fe + acac⁻", "note": "The methods disagree on the spin of Fe(acac): the quartet is lower in ωB97M-V, by up to 0.03 eV. The relaxed Fe(acac) is taken as the sextet in every method.", "ωB97M-V": 0.51, "PBE0-D3(BJ)": 0.84, "r²SCAN-D4": 1.09, "B2GP-PLYP-D3(BJ)": 0.65, "CCSD(T)": 0.82}, {"member": "e⁻ + Ru(acac) → Ru + acac⁻", "note": "The quartet of Ru(acac) lies too close to its doublet to be sure of its spin. One determinant may give only part of the spin–orbit lowering of the free Ru, so thresholds that produce it may be too high.", "ωB97M-V": 0.75, "PBE0-D3(BJ)": 0.52, "r²SCAN-D4": 0.7, "B2GP-PLYP-D3(BJ)": 0.57, "CCSD(T)": 0.57}, {"member": "e⁻ + Co(acac) → Co + acac⁻", "note": "In the reference determinant of B2GP-PLYP-D3(BJ), Co(acac) is a mixture of spins (⟨S²⟩ is 2.86, against 2.00 for a pure triplet), which makes B2GP-PLYP-D3(BJ) less sure. In B2GP-PLYP-D3(BJ), Co(acac) slid away from the electronic state that it started in.", "ωB97M-V": 1.18, "PBE0-D3(BJ)": 0.98, "r²SCAN-D4": 1.15, "B2GP-PLYP-D3(BJ)": 0.46, "CCSD(T)": 1.34}, {"member": "e⁻ + Rh(acac) → Rh + acac⁻", "note": "The methods disagree on the spin of Rh(acac): the triplet is lower in B2GP-PLYP-D3(BJ), by up to 0.03 eV. The relaxed Rh(acac) is taken as the singlet in every method. In ωB97M-V, Rh(acac) is a mixture of spins (⟨S²⟩ is 0.41, against 0.00 for a pure singlet), and no energy is corrected for that. Its own record has more doubts.", "ωB97M-V": 0.75, "PBE0-D3(BJ)": 0.53, "r²SCAN-D4": 0.69, "B2GP-PLYP-D3(BJ)": 0.51, "CCSD(T)": 0.6}, {"member": "e⁻ + Ir(acac) → Ir + acac⁻", "note": "The spin–orbit shift, which is only rough for a transition metal's ions, is 0.36 eV for this value.", "ωB97M-V": 0.38, "PBE0-D3(BJ)": 0.46, "r²SCAN-D4": 0.73, "B2GP-PLYP-D3(BJ)": 0.56, "CCSD(T)": 0.55}, {"member": "e⁻ + Ni(acac) → Ni + acac⁻", "note": "In r²SCAN-D4, Ni slid away from the electronic state that it started in.", "ωB97M-V": 1.33, "PBE0-D3(BJ)": 1.22, "r²SCAN-D4": 1.41, "B2GP-PLYP-D3(BJ)": 1.36}, {"member": "e⁻ + Pd(acac) → Pd + acac⁻", "ωB97M-V": -0.33, "PBE0-D3(BJ)": -0.06, "r²SCAN-D4": 0.32, "B2GP-PLYP-D3(BJ)": -0.18}, {"member": "e⁻ + Pt(acac) → Pt + acac⁻", "note": "The singlet of Pt lies too close to its triplet to be sure of its spin.", "ωB97M-V": 0.09, "PBE0-D3(BJ)": 0.16, "r²SCAN-D4": 0.4, "B2GP-PLYP-D3(BJ)": 0.15}, {"member": "e⁻ + Cu(acac) → Cu + acac⁻", "ωB97M-V": 0.7, "PBE0-D3(BJ)": 0.55, "r²SCAN-D4": 0.76, "B2GP-PLYP-D3(BJ)": 0.72}, {"member": "e⁻ + Zn(acac) → Zn + acac⁻", "ωB97M-V": -1.08, "PBE0-D3(BJ)": -0.98, "r²SCAN-D4": -0.84, "B2GP-PLYP-D3(BJ)": -0.99}, {"member": "e⁻ + Al(acac) → Al + acac⁻", "ωB97M-V": 2.5, "PBE0-D3(BJ)": 2.36, "r²SCAN-D4": 2.37, "B2GP-PLYP-D3(BJ)": 2.44, "CCSD(T)": 2.41}, {"member": "e⁻ + Ga(acac) → Ga + acac⁻", "ωB97M-V": 1.57, "PBE0-D3(BJ)": 1.56, "r²SCAN-D4": 1.62, "B2GP-PLYP-D3(BJ)": 1.67, "CCSD(T)": 1.58}, {"member": "e⁻ + In(acac) → In + acac⁻", "ωB97M-V": 1.13, "PBE0-D3(BJ)": 1.1, "r²SCAN-D4": 1.16, "B2GP-PLYP-D3(BJ)": 1.23, "CCSD(T)": 1.13}, {"member": "e⁻ + Sn(acac) → Sn + acac⁻", "note": "One determinant may give only part of the spin–orbit lowering of the free Sn, so thresholds that produce it may be too high.", "ωB97M-V": 0.83, "PBE0-D3(BJ)": 0.86, "r²SCAN-D4": 0.91, "B2GP-PLYP-D3(BJ)": 0.91, "CCSD(T)": 0.79}], "agreement": {"margin": 0.05, "all methods": {"on_each_member's_sign": {"agree": 15, "disagree": 1}, "on_each_pair's_order": {"agree": 91, "disagree": 15, "too_close_to_tell": 14}}, "PBE0-D3(BJ) against ωB97M-V": {"on_each_member's_sign": {"agree": 16, "disagree": 0}, "on_each_pair's_order": {"agree": 108, "disagree": 4, "too_close_to_tell": 8}, "mean_difference": -0.0281, "mean_absolute_difference_as_percent_of_the_mean_size": 15.4, "mean_absolute_difference_in_changes_between_members_as_percent_of_their_mean_size": 21.6}, "r²SCAN-D4 against ωB97M-V": {"on_each_member's_sign": {"agree": 15, "disagree": 1}, "on_each_pair's_order": {"agree": 101, "disagree": 7, "too_close_to_tell": 12}, "mean_difference": 0.123, "mean_absolute_difference_as_percent_of_the_mean_size": 20.2, "mean_absolute_difference_in_changes_between_members_as_percent_of_their_mean_size": 29.7}, "B2GP-PLYP-D3(BJ) against ωB97M-V": {"on_each_member's_sign": {"agree": 16, "disagree": 0}, "on_each_pair's_order": {"agree": 100, "disagree": 8, "too_close_to_tell": 12}, "mean_difference": -0.00875, "mean_absolute_difference_as_percent_of_the_mean_size": 15.8, "mean_absolute_difference_in_changes_between_members_as_percent_of_their_mean_size": 23.1}, "CCSD(T) against ωB97M-V": {"on_each_member's_sign": {"agree": 11, "disagree": 0}, "on_each_pair's_order": {"agree": 44, "disagree": 3, "too_close_to_tell": 8}, "mean_difference": 0.0255, "mean_absolute_difference_as_percent_of_the_mean_size": 11.7, "mean_absolute_difference_in_changes_between_members_as_percent_of_their_mean_size": 26.8}}}, {"quantity": "the threshold at 0 K of dissociative ionisation, in eV", "methods_and_checks": ["A threshold is the least energy that an electron has to bring for the parts at rest, with no barrier or resonance calculated, and a negative one means that the step gives out energy. Single points in PySCF, in a triple-zeta basis with diffuse functions (quadruple zeta for CCSD(T)), on ωB97X-D3(BJ) structures, with a shared spin–orbit shift and, unless the value is vertical, zero-point energy. A member may never have been made. Each ion has the lowest form that any start reached. Other isomers weren't searched for, and may lie lower. The check that follows covers only the members that are marked as within it. On 16 measured thresholds of dissociative ionisation (of halomethanes, three hydrides and three carbonyls), ωB97M-V is off by a mean of 0.25 eV (2.1%), which passes the limit of 3% that was set beforehand, as do its trends."], "members": [{"member": "e⁻ + Cr(acac) → Cr⁺ + acac + 2 e⁻", "ωB97M-V": 10.25, "PBE0-D3(BJ)": 10.37, "r²SCAN-D4": 10.72, "B2GP-PLYP-D3(BJ)": 10.38, "CCSD(T)": 10.42}, {"member": "e⁻ + Mo(acac) → Mo⁺ + acac + 2 e⁻", "note": "The methods disagree on the spin of Mo(acac): the quartet is lower in PBE0-D3(BJ) and r²SCAN-D4, by up to 0.12 eV. The relaxed Mo(acac) is taken as the sextet in every method.", "ωB97M-V": 10.05, "PBE0-D3(BJ)": 10.21, "r²SCAN-D4": 10.53, "B2GP-PLYP-D3(BJ)": 10.27, "CCSD(T)": 10.23}, {"member": "e⁻ + Fe(acac) → Fe⁺ + acac + 2 e⁻", "note": "The methods disagree on the spin of Fe(acac): the quartet is lower in ωB97M-V, by up to 0.03 eV. The relaxed Fe(acac) is taken as the sextet in every method. The methods disagree on the spin of Fe⁺: the quartet is lower in ωB97M-V, by up to 0.13 eV. The relaxed Fe⁺ is taken as the sextet in every method.", "ωB97M-V": 11.29, "PBE0-D3(BJ)": 11.19, "r²SCAN-D4": 11.54, "B2GP-PLYP-D3(BJ)": 11.26, "CCSD(T)": 11.44}, {"member": "e⁻ + Ru(acac) → Ru⁺ + acac + 2 e⁻", "note": "CCSD(T) is unsure, since its triples move it by 0.66 eV for this value. The quartet of Ru(acac) lies too close to its doublet to be sure of its spin. Its own record has more doubts.", "ωB97M-V": 10.35, "PBE0-D3(BJ)": 10.52, "r²SCAN-D4": 10.92, "B2GP-PLYP-D3(BJ)": 10.53, "CCSD(T)": 10.53}, {"member": "e⁻ + Co(acac) → Co⁺ + acac + 2 e⁻", "note": "In the reference determinant of B2GP-PLYP-D3(BJ), Co(acac) is a mixture of spins (⟨S²⟩ is 2.86, against 2.00 for a pure triplet), which makes B2GP-PLYP-D3(BJ) less sure. In B2GP-PLYP-D3(BJ), Co(acac) slid away from the electronic state that it started in.", "ωB97M-V": 11.15, "PBE0-D3(BJ)": 11.29, "r²SCAN-D4": 11.84, "B2GP-PLYP-D3(BJ)": 10.69, "CCSD(T)": 11.49}, {"member": "e⁻ + Rh(acac) → Rh⁺ + acac + 2 e⁻", "note": "The methods disagree on the spin of Rh(acac): the triplet is lower in B2GP-PLYP-D3(BJ), by up to 0.03 eV. The relaxed Rh(acac) is taken as the singlet in every method. CCSD(T) is unsure, since its triples move it by 0.61 eV for this value. Its own record has more doubts.", "ωB97M-V": 10.57, "PBE0-D3(BJ)": 10.74, "r²SCAN-D4": 11.1, "B2GP-PLYP-D3(BJ)": 10.72, "CCSD(T)": 10.78}, {"member": "e⁻ + Ir(acac) → Ir⁺ + acac + 2 e⁻", "note": "The methods disagree on the spin of Ir⁺: the triplet is lower in ωB97M-V, by up to 0.13 eV. The relaxed Ir⁺ is taken as the quintet in every method. CCSD(T) is unsure, since its triples move it by 0.82 eV for this value. Its own record has more doubts.", "ωB97M-V": 11.96, "PBE0-D3(BJ)": 12.0, "r²SCAN-D4": 12.27, "B2GP-PLYP-D3(BJ)": 12.18, "CCSD(T)": 11.97}, {"member": "e⁻ + Ni(acac) → Ni⁺ + acac + 2 e⁻", "ωB97M-V": 11.55, "PBE0-D3(BJ)": 11.73, "r²SCAN-D4": 12.4, "B2GP-PLYP-D3(BJ)": 11.82}, {"member": "e⁻ + Pd(acac) → Pd⁺ + acac + 2 e⁻", "ωB97M-V": 10.67, "PBE0-D3(BJ)": 10.91, "r²SCAN-D4": 11.35, "B2GP-PLYP-D3(BJ)": 10.95}, {"member": "e⁻ + Pt(acac) → Pt⁺ + acac + 2 e⁻", "note": "ωB97M-V lies 0.37 eV outside the other functionals' range for this value, so the main value is unsure. In smaller compounds of transition metals where it did so, CCSD(T) usually lay towards the others. The spin–orbit shift, which is only rough for a transition metal's ions, is 0.32 eV for this value.", "ωB97M-V": 11.47, "PBE0-D3(BJ)": 11.84, "r²SCAN-D4": 12.3, "B2GP-PLYP-D3(BJ)": 11.89}, {"member": "e⁻ + Cu(acac) → Cu⁺ + acac + 2 e⁻", "ωB97M-V": 11.11, "PBE0-D3(BJ)": 11.23, "r²SCAN-D4": 11.75, "B2GP-PLYP-D3(BJ)": 11.36}, {"member": "e⁻ + Zn(acac) → Zn⁺ + acac + 2 e⁻", "ωB97M-V": 11.06, "PBE0-D3(BJ)": 11.0, "r²SCAN-D4": 11.29, "B2GP-PLYP-D3(BJ)": 11.1}, {"member": "e⁻ + Al(acac) → Al⁺ + acac + 2 e⁻", "ωB97M-V": 10.87, "PBE0-D3(BJ)": 11.13, "r²SCAN-D4": 11.23, "B2GP-PLYP-D3(BJ)": 11.13, "CCSD(T)": 11.13}, {"member": "e⁻ + Ga(acac) → Ga⁺ + acac + 2 e⁻", "ωB97M-V": 10.2, "PBE0-D3(BJ)": 10.29, "r²SCAN-D4": 10.49, "B2GP-PLYP-D3(BJ)": 10.43, "CCSD(T)": 10.3}, {"member": "e⁻ + In(acac) → In⁺ + acac + 2 e⁻", "ωB97M-V": 9.61, "PBE0-D3(BJ)": 9.61, "r²SCAN-D4": 9.78, "B2GP-PLYP-D3(BJ)": 9.77, "CCSD(T)": 9.64}, {"member": "e⁻ + Sn(acac) → Sn⁺ + acac + 2 e⁻", "ωB97M-V": 10.58, "PBE0-D3(BJ)": 10.7, "r²SCAN-D4": 10.87, "B2GP-PLYP-D3(BJ)": 10.78, "CCSD(T)": 10.68}], "agreement": {"margin": 0.05, "all methods": {"on_each_member's_sign": {"agree": 16, "disagree": 0}, "on_each_pair's_order": {"agree": 101, "disagree": 13, "too_close_to_tell": 6}}, "PBE0-D3(BJ) against ωB97M-V": {"on_each_member's_sign": {"agree": 16, "disagree": 0}, "on_each_pair's_order": {"agree": 112, "disagree": 3, "too_close_to_tell": 5}, "mean_difference": 0.126, "mean_absolute_difference_as_percent_of_the_mean_size": 1.4, "mean_absolute_difference_in_changes_between_members_as_percent_of_their_mean_size": 18.2}, "r²SCAN-D4 against ωB97M-V": {"on_each_member's_sign": {"agree": 16, "disagree": 0}, "on_each_pair's_order": {"agree": 108, "disagree": 5, "too_close_to_tell": 7}, "mean_difference": 0.477, "mean_absolute_difference_as_percent_of_the_mean_size": 4.4, "mean_absolute_difference_in_changes_between_members_as_percent_of_their_mean_size": 34.8}, "B2GP-PLYP-D3(BJ) against ωB97M-V": {"on_each_member's_sign": {"agree": 16, "disagree": 0}, "on_each_pair's_order": {"agree": 108, "disagree": 6, "too_close_to_tell": 6}, "mean_difference": 0.157, "mean_absolute_difference_as_percent_of_the_mean_size": 2.0, "mean_absolute_difference_in_changes_between_members_as_percent_of_their_mean_size": 25.1}, "CCSD(T) against ωB97M-V": {"on_each_member's_sign": {"agree": 11, "disagree": 0}, "on_each_pair's_order": {"agree": 52, "disagree": 0, "too_close_to_tell": 3}, "mean_difference": 0.157, "mean_absolute_difference_as_percent_of_the_mean_size": 1.5, "mean_absolute_difference_in_changes_between_members_as_percent_of_their_mean_size": 14.7}}}, {"quantity": "the threshold at 0 K of dissociative attachment, with the electron on what remains, in eV", "methods_and_checks": ["A threshold is the least energy that an electron has to bring for the parts at rest, with no barrier or resonance calculated, and a negative one means that the step gives out energy. Single points in PySCF, in a triple-zeta basis with diffuse functions (quadruple zeta for CCSD(T)), on ωB97X-D3(BJ) structures, with a shared spin–orbit shift and, unless the value is vertical, zero-point energy. A member may never have been made. Each ion has the lowest form that any start reached. Other isomers weren't searched for, and may lie lower. Thresholds of attachment aren't checked against measurements."], "members": [{"member": "e⁻ + Cr(acac) → Cr⁻ + acac", "ωB97M-V": 2.92, "PBE0-D3(BJ)": 2.99, "r²SCAN-D4": 3.03, "B2GP-PLYP-D3(BJ)": 3.15, "CCSD(T)": 3.01}, {"member": "e⁻ + Mo(acac) → Mo⁻ + acac", "note": "The methods disagree on the spin of Mo(acac): the quartet is lower in PBE0-D3(BJ) and r²SCAN-D4, by up to 0.12 eV. The relaxed Mo(acac) is taken as the sextet in every method.", "ωB97M-V": 2.52, "PBE0-D3(BJ)": 2.67, "r²SCAN-D4": 2.73, "B2GP-PLYP-D3(BJ)": 2.73, "CCSD(T)": 2.44}, {"member": "e⁻ + Fe(acac) → Fe⁻ + acac", "note": "The methods disagree on the spin of Fe(acac): the quartet is lower in ωB97M-V, by up to 0.03 eV. The relaxed Fe(acac) is taken as the sextet in every method. ωB97M-V is 0.54 eV from CCSD(T) for this value, so the main value is unsure.", "ωB97M-V": 3.11, "PBE0-D3(BJ)": 3.3, "r²SCAN-D4": 3.34, "B2GP-PLYP-D3(BJ)": 3.4, "CCSD(T)": 3.64}, {"member": "e⁻ + Ru(acac) → Ru⁻ + acac", "note": "The quartet of Ru(acac) lies too close to its doublet to be sure of its spin. One determinant may give only part of the spin–orbit lowering of the free Ru⁻, so thresholds that produce it may be too high.", "ωB97M-V": 2.52, "PBE0-D3(BJ)": 2.43, "r²SCAN-D4": 2.57, "B2GP-PLYP-D3(BJ)": 2.52, "CCSD(T)": 2.29}, {"member": "e⁻ + Co(acac) → Co⁻ + acac", "note": "In the reference determinant of B2GP-PLYP-D3(BJ), Co(acac) is a mixture of spins (⟨S²⟩ is 2.86, against 2.00 for a pure triplet), which makes B2GP-PLYP-D3(BJ) less sure. In B2GP-PLYP-D3(BJ), Co(acac) slid away from the electronic state that it started in.", "ωB97M-V": 2.9, "PBE0-D3(BJ)": 2.8, "r²SCAN-D4": 2.95, "B2GP-PLYP-D3(BJ)": 2.4, "CCSD(T)": 3.03}, {"member": "e⁻ + Rh(acac) → Rh⁻ + acac", "note": "The methods disagree on the spin of Rh(acac): the triplet is lower in B2GP-PLYP-D3(BJ), by up to 0.03 eV. The relaxed Rh(acac) is taken as the singlet in every method. In ωB97M-V, Rh(acac) is a mixture of spins (⟨S²⟩ is 0.41, against 0.00 for a pure singlet), and no energy is corrected for that. Its own record has more doubts.", "ωB97M-V": 2.46, "PBE0-D3(BJ)": 2.3, "r²SCAN-D4": 2.39, "B2GP-PLYP-D3(BJ)": 2.35, "CCSD(T)": 2.21}, {"member": "e⁻ + Ir(acac) → Ir⁻ + acac", "ωB97M-V": 1.7, "PBE0-D3(BJ)": 1.73, "r²SCAN-D4": 1.84, "B2GP-PLYP-D3(BJ)": 1.87, "CCSD(T)": 1.64}, {"member": "e⁻ + Ni(acac) → Ni⁻ + acac", "ωB97M-V": 2.98, "PBE0-D3(BJ)": 2.9, "r²SCAN-D4": 3.15, "B2GP-PLYP-D3(BJ)": 3.18}, {"member": "e⁻ + Pd(acac) → Pd⁻ + acac", "ωB97M-V": 2.18, "PBE0-D3(BJ)": 2.05, "r²SCAN-D4": 2.25, "B2GP-PLYP-D3(BJ)": 2.18}, {"member": "e⁻ + Pt(acac) → Pt⁻ + acac", "ωB97M-V": 1.06, "PBE0-D3(BJ)": 0.95, "r²SCAN-D4": 1.03, "B2GP-PLYP-D3(BJ)": 0.99}, {"member": "e⁻ + Cu(acac) → Cu⁻ + acac", "ωB97M-V": 2.32, "PBE0-D3(BJ)": 2.14, "r²SCAN-D4": 2.23, "B2GP-PLYP-D3(BJ)": 2.46}, {"member": "e⁻ + Al(acac) → Al⁻ + acac", "ωB97M-V": 4.89, "PBE0-D3(BJ)": 4.54, "r²SCAN-D4": 4.49, "B2GP-PLYP-D3(BJ)": 4.94, "CCSD(T)": 4.73}, {"member": "e⁻ + Ga(acac) → Ga⁻ + acac", "note": "One determinant may give only part of the spin–orbit lowering of the free Ga⁻, so thresholds that produce it may be too high.", "ωB97M-V": 4.11, "PBE0-D3(BJ)": 3.92, "r²SCAN-D4": 3.9, "B2GP-PLYP-D3(BJ)": 4.31, "CCSD(T)": 4.07}, {"member": "e⁻ + In(acac) → In⁻ + acac", "note": "One determinant may give only part of the spin–orbit lowering of the free In⁻, so thresholds that produce it may be too high.", "ωB97M-V": 3.6, "PBE0-D3(BJ)": 3.41, "r²SCAN-D4": 3.42, "B2GP-PLYP-D3(BJ)": 3.8, "CCSD(T)": 3.58}, {"member": "e⁻ + Sn(acac) → Sn⁻ + acac", "ωB97M-V": 2.43, "PBE0-D3(BJ)": 2.29, "r²SCAN-D4": 2.26, "B2GP-PLYP-D3(BJ)": 2.6, "CCSD(T)": 2.31}], "agreement": {"margin": 0.05, "all methods": {"on_each_member's_sign": {"agree": 15, "disagree": 0}, "on_each_pair's_order": {"agree": 90, "disagree": 9, "too_close_to_tell": 6}}, "PBE0-D3(BJ) against ωB97M-V": {"on_each_member's_sign": {"agree": 15, "disagree": 0}, "on_each_pair's_order": {"agree": 101, "disagree": 1, "too_close_to_tell": 3}, "mean_difference": -0.0853, "mean_absolute_difference_as_percent_of_the_mean_size": 5.2, "mean_absolute_difference_in_changes_between_members_as_percent_of_their_mean_size": 15.3}, "r²SCAN-D4 against ωB97M-V": {"on_each_member's_sign": {"agree": 15, "disagree": 0}, "on_each_pair's_order": {"agree": 99, "disagree": 0, "too_close_to_tell": 6}, "mean_difference": -0.008, "mean_absolute_difference_as_percent_of_the_mean_size": 5.2, "mean_absolute_difference_in_changes_between_members_as_percent_of_their_mean_size": 20.0}, "B2GP-PLYP-D3(BJ) against ωB97M-V": {"on_each_member's_sign": {"agree": 15, "disagree": 0}, "on_each_pair's_order": {"agree": 94, "disagree": 6, "too_close_to_tell": 5}, "mean_difference": 0.0787, "mean_absolute_difference_as_percent_of_the_mean_size": 6.1, "mean_absolute_difference_in_changes_between_members_as_percent_of_their_mean_size": 19.6}, "CCSD(T) against ωB97M-V": {"on_each_member's_sign": {"agree": 11, "disagree": 0}, "on_each_pair's_order": {"agree": 50, "disagree": 1, "too_close_to_tell": 4}, "mean_difference": -0.0191, "mean_absolute_difference_as_percent_of_the_mean_size": 5.2, "mean_absolute_difference_in_changes_between_members_as_percent_of_their_mean_size": 22.9}}}]}